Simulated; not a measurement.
{"material": "amorphous SiO₂/largely crystalline HfO₂ with an oxide layer of 50% Nb and 50% Zr, at 10.9×10¹⁴ cations/cm²", "family": "thinner and thicker dipole layers between amorphous silica and largely crystalline hafnia", "design": {"dopant": "Zr", "codopant": "Nb", "share": 50, "cations": 12}, "added_cations_1e14_per_cm2": {"Nb": 5.44, "Zr": 5.44}, "method": "Learned potentials made this structure. NEP89 quenched the two films, and PET-MAD relaxed them, and then, with every mass set to 25 u, melted the middle of the stack at 5000 K, held it at 3200 K for 4.5 ps, cooled it to 1400 K in 9 ps and then to 100 K, and relaxed it. r²SCAN at 500 eV (PAW, Γ point, dipole correction) then relaxed it for up to 12 steps, towards 0.12 eV/Å. Atoms tagged 0 stayed where the potentials put them, and those tagged 2 moved as one body. The undoped stacks' and crystalline oxides' values were calculated beforehand in the DFT code, with the same PAW files. A threshold shift is the vacuum step of a blank, which is the same stack with a layer of HfO₂, less this stack's. The blank's layer has as many cations as this one. What HSE06 adds to the blank is taken from a blank with eight. No cell was tested for whether bonds still join the silica to the hafnia.", "check_against_measurements": "At this dose the method failed its check. With La, Al and Y, mean shifts from the blank were 0.37 V off, where predicting no shift gives 0.29, though the three came out in the measured order. From the stack with no layer, which wasn't the check's zero, they were 0.20 V off. The measured values were interpolated or scaled from other doses, and the other elements and quantities are unchecked at this one. No measured shift was compared for Nb. No measured shift was compared for Zr.", "limits": "There is no silicon channel, gate metal or fixed charge, and the layer was put at the interface by hand. The potentials have no explicit long-range electrostatics. PET-MAD's energies favour large dipoles more than r²SCAN's do, so it probably exaggerates differences between layers. The slab's free faces can set its gap. The melt's height is fixed by an assumed volume for each oxide, which the added thickness mostly repeats.", "note": "This is one small glass. Its step scatters from glass to glass by 0.6 to 1.2 V, depending on the layer, so only the mean of many is a prediction. A state's shares are as the DFT code divides it among the atoms, and another division would give other shares.", "zero_of_the_shifts": "The blank only adds HfO₂ to HfO₂, which should shift nothing, yet its vacuum step lies 0.41 ± 0.05 V from that of the stack with no layer, for an unknown cause. So the zero of these shifts is unsure by about that much, and those from the blank were mostly more negative than the measured ones. This layer's mean shift is negative from the blank and positive from the stack with no layer, so the calculation doesn't show which way it moves a threshold.", "threshold_shift_of_all_cells_V": {"mean": -0.252, "standard_error": 0.07, "cells": 127, "mean_from_the_stack_with_no_layer": 0.148}, "r2SCAN": {"vacuum_step_hafnia_less_silica_eV": -2.498, "slab_gap_eV": 3.362, "highest_filled_state_shares": {"O": 0.96, "Si": 0.02, "Hf": 0.0, "Zr": 0.01, "Nb": 0.01}, "lowest_empty_state_shares": {"O": 0.31, "Si": 0.0, "Hf": 0.04, "Zr": 0.02, "Nb": 0.62}, "threshold_shift_V": 1.145, "largest_force_left_eV_per_angstrom": 0.111, "dopants": {"Nb": {"effective_coordination_number": 4.68, "oxygen_bond_angstrom": 1.929, "share_of_its_oxygens_on_Si": 0.06, "share_of_its_oxygens_on_Hf": 0.61}, "Zr": {"effective_coordination_number": 5.07, "oxygen_bond_angstrom": 2.062, "share_of_its_oxygens_on_Si": 0.29, "share_of_its_oxygens_on_Hf": 0.36}}, "Si_O_Si_bridges": 43, "oxygens_on_one_Si": 10, "O_O_bonds": 0}, "structure_from_the_learned_potentials": {"cell_angstrom": [10.5, 10.5, 31.0], "elements": "O O O O Si Si O Si Si Si Si O O Si O O O O Si O O O Si O O O Si Si O Si Si Si Si O O O O Si O O O Si O Si O O O O Si O O O O O O Si Si O Si O O O O O Si O O O O Si O O Hf O O O O O O O O O O O O O O Hf O Hf O Hf O O Hf O O O O O Hf Hf O Hf O O O O O Hf O Hf Hf Hf O Hf O Hf O Hf O O O O O O Hf Hf Hf O Hf O O O Hf Hf Hf O O O O Hf Hf O Zr O O Zr O O O Nb O O O O O O Zr Nb O O Zr O O O O O O O O O O O Zr Nb Nb O Nb Nb O Zr O", "tags": "111001101011111101001001001001000101011101111011100000110100111010100101112111121122211222112212121121212222222112221212121211122212112121121112111111111111111111111111111111111111111", "positions_angstrom": [[1.724, 4.901, 11.194], [8.679, 5.047, 14.786], [8.002, 0.873, 16.931], [1.158, 9.436, 7.287], [10.282, 9.322, 8.094], [7.013, 6.303, 12.372], [3.648, 0.578, 13.065], [3.871, 9.848, 6.602], [1.915, 4.233, 12.661], [7.702, 5.45, 6.553], [3.582, 0.354, 9.47], [4.009, 6.767, 10.702], [0.648, 6.873, 9.904], [9.447, 4.785, 13.405], [4.307, 8.573, 12.576], [1.931, 2.66, 12.25], [6.388, 6.367, 6.354], [1.101, 0.336, 12.452], [8.786, 3.986, 8.946], [4.925, 8.612, 6.432], [10.266, 4.532, 9.303], [4.45, 1.598, 8.923], [5.206, 7.167, 7.115], [10.348, 1.994, 10.758], [5.641, 7.363, 8.68], [8.546, 9.056, 5.514], [3.237, 7.745, 11.699], [4.771, 2.083, 7.41], [7.656, 3.997, 5.819], [1.09, 5.325, 9.781], [1.164, 9.407, 5.676], [3.706, 4.853, 8.01], [9.131, 0.048, 5.917], [4.875, 4.899, 9.145], [3.899, 6.18, 7.074], [8.158, 3.413, 10.31], [9.299, 10.493, 7.546], [8.942, 2.503, 11.404], [6.142, 10.47, 12.704], [5.931, 5.693, 13.407], [9.624, 7.906, 7.633], [1.279, 1.499, 11.316], [2.18, 8.682, 10.902], [7.472, 0.694, 13.21], [4.476, 10.24, 10.658], [0.422, 7.996, 5.268], [2.194, 0.984, 10.073], [6.561, 6.073, 10.838], [5.311, 6.29, 9.865], [3.931, 3.467, 7.178], [6.352, 2.299, 7.278], [4.395, 0.877, 6.367], [0.125, 0.099, 5.21], [2.744, 9.601, 5.417], [9.152, 6.189, 17.604], [2.17, 0.371, 13.676], [9.46, 7.758, 5.998], [10.205, 8.337, 12.003], [7.792, 2.586, 6.624], [8.871, 6.288, 5.777], [3.746, 2.624, 19.054], [8.053, 1.249, 11.806], [8.627, 5.84, 12.427], [8.246, 1.367, 5.634], [4.678, 10.122, 12.262], [8.867, 2.793, 7.835], [3.246, 4.494, 13.555], [2.251, 5.004, 8.709], [7.91, 5.144, 8.159], [0.6, 8.294, 10.684], [3.472, 9.816, 8.19], [10.486, 9.401, 9.67], [1.896, 2.284, 20.172], [8.433, 0.379, 20.162], [1.449, 9.418, 25.787], [3.168, 2.396, 21.925], [0.488, 9.404, 21.843], [8.38, 7.621, 20.134], [5.756, 5.844, 21.909], [6.692, 5.92, 25.79], [3.129, 9.487, 22.115], [5.756, 9.81, 15.323], [1.764, 7.668, 23.97], [9.507, 9.423, 25.737], [9.503, 5.927, 25.745], [5.934, 0.746, 20.085], [0.884, 5.746, 18.569], [5.544, 0.67, 25.358], [4.294, 4.177, 23.777], [8.136, 5.923, 24.268], [5.902, 7.509, 20.092], [4.56, 7.598, 21.665], [4.294, 0.67, 23.772], [7.02, 4.172, 23.974], [7.152, 5.922, 20.367], [7.018, 0.671, 23.974], [0.953, 8.285, 16.371], [4.25, 5.93, 25.735], [8.421, 5.919, 22.131], [6.252, 3.979, 20.228], [5.548, 4.172, 25.362], [4.53, 0.662, 21.711], [7.018, 7.672, 23.976], [4.625, 4.155, 21.661], [1.767, 0.67, 23.97], [9.546, 0.672, 23.784], [9.506, 2.421, 25.739], [6.693, 9.422, 25.79], [1.764, 4.174, 23.964], [2.882, 9.419, 24.254], [4.251, 9.423, 25.727], [9.827, 0.593, 21.688], [7.62, 5.808, 16.288], [0.301, 0.67, 25.365], [9.545, 4.174, 23.785], [5.544, 7.671, 25.362], [10.347, 7.09, 14.424], [0.302, 4.171, 25.366], [6.192, 9.515, 18.222], [0.299, 7.669, 25.368], [8.448, 2.43, 22.077], [1.448, 5.916, 25.788], [8.395, 9.36, 22.13], [1.449, 2.424, 25.781], [3.898, 5.056, 19.784], [0.42, 2.309, 21.803], [7.259, 2.259, 20.513], [2.884, 5.922, 24.257], [8.134, 9.422, 24.266], [4.251, 2.422, 25.726], [10.131, 4.231, 21.797], [6.692, 2.421, 25.786], [9.093, 4.734, 20.056], [8.551, 10.179, 13.859], [8.136, 2.421, 24.264], [9.686, 7.668, 21.697], [2.883, 2.423, 24.252], [5.689, 2.36, 22.001], [8.775, 2.487, 19.063], [9.546, 7.668, 23.784], [0.507, 6.07, 21.911], [1.946, 6.054, 20.352], [7.027, 9.242, 20.215], [4.293, 7.67, 23.774], [4.545, 5.352, 14.848], [2.105, 9.346, 14.394], [0.588, 7.746, 20.086], [4.706, 0.876, 18.36], [3.942, 4.631, 16.858], [3.281, 0.387, 20.014], [1.842, 1.178, 15.009], [9.882, 4.273, 18.355], [0.59, 4.76, 13.504], [0.772, 3.093, 18.543], [6.215, 4.322, 15.718], [9.166, 3.323, 12.773], [0.31, 0.864, 17.206], [0.658, 0.607, 20.017], [8.921, 8.285, 13.518], [1.866, 9.388, 20.364], [5.697, 6.93, 16.095], [9.259, 9.283, 18.263], [7.25, 2.612, 16.065], [7.14, 1.866, 14.282], [5.831, 2.465, 17.646], [2.292, 7.006, 12.791], [6.518, 5.411, 18.244], [3.217, 5.899, 22.119], [8.694, 3.806, 16.91], [8.04, 7.886, 15.726], [3.614, 0.04, 17.042], [3.123, 7.798, 20.235], [7.188, 7.864, 12.73], [5.674, 9.389, 21.748], [0.016, 7.68, 18.038], [1.636, 7.457, 14.518], [4.895, 4.258, 18.296], [2.925, 6.533, 15.405], [9.3, 0.683, 18.207], [6.416, 8.678, 16.419], [1.449, 4.163, 20.74], [1.772, 10.213, 16.459], [1.671, 9.283, 18.506]]}, "structure_after_r2SCAN": {"cell_angstrom": [10.5, 10.5, 31.0], "elements": "O O O O Si Si O Si Si Si Si O O Si O O O O Si O O O Si O O O Si Si O Si Si Si Si O O O O Si O O O Si O Si O O O O Si O O O O O O Si Si O Si O O O O O Si O O O O Si O O Hf O O O O O O O O O O O O O O Hf O Hf O Hf O O Hf O O O O O Hf Hf O Hf O O O O O Hf O Hf Hf Hf O Hf O Hf O Hf O O O O O O Hf Hf Hf O Hf O O O Hf Hf Hf O O O O Hf Hf O Zr O O Zr O O O Nb O O O O O O Zr Nb O O Zr O O O O O O O O O O O Zr Nb Nb O Nb Nb O Zr O", "tags": "111001101011111101001001001001000101011101111011100000110100111010100101112111121122211222112212121121212222222112221212121211122212112121121112111111111111111111111111111111111111111", "positions_angstrom": [[1.715, 4.787, 11.193], [8.729, 4.762, 14.84], [7.939, 0.445, 16.952], [1.158, 9.436, 7.287], [10.282, 9.322, 8.094], [6.96, 6.137, 12.414], [3.597, 0.39, 13.122], [3.871, 9.848, 6.602], [1.91, 4.088, 12.64], [7.702, 5.45, 6.553], [3.603, 0.338, 9.471], [3.988, 6.701, 10.658], [0.662, 6.81, 9.9], [9.457, 4.612, 13.426], [4.316, 8.457, 12.548], [1.884, 2.519, 12.255], [6.388, 6.367, 6.354], [1.06, 0.192, 12.451], [8.786, 3.986, 8.946], [4.925, 8.612, 6.432], [10.269, 4.484, 9.322], [4.45, 1.598, 8.923], [5.206, 7.167, 7.115], [10.329, 1.85, 10.726], [5.641, 7.363, 8.68], [8.546, 9.056, 5.514], [3.227, 7.639, 11.693], [4.771, 2.083, 7.41], [7.656, 3.997, 5.819], [1.096, 5.267, 9.787], [1.164, 9.407, 5.676], [3.706, 4.853, 8.01], [9.131, 0.048, 5.917], [4.898, 4.876, 9.12], [3.899, 6.18, 7.074], [8.166, 3.354, 10.3], [9.299, 10.493, 7.546], [8.929, 2.383, 11.356], [6.123, 10.341, 12.742], [5.935, 5.446, 13.453], [9.624, 7.906, 7.633], [1.249, 1.362, 11.315], [2.151, 8.601, 10.965], [7.503, 0.513, 13.17], [4.481, 10.214, 10.672], [0.422, 7.996, 5.268], [2.198, 0.9, 10.087], [6.533, 5.994, 10.864], [5.32, 6.262, 9.847], [3.931, 3.467, 7.178], [6.352, 2.299, 7.278], [4.395, 0.877, 6.367], [0.125, 0.099, 5.21], [2.744, 9.601, 5.417], [9.154, 5.793, 17.639], [2.11, 0.124, 13.686], [9.46, 7.758, 5.998], [10.158, 8.178, 11.974], [7.792, 2.586, 6.624], [8.871, 6.288, 5.777], [3.746, 2.208, 19.121], [8.033, 1.13, 11.773], [8.588, 5.703, 12.519], [8.246, 1.367, 5.634], [4.662, 10.014, 12.266], [8.867, 2.793, 7.835], [3.248, 4.296, 13.539], [2.251, 5.004, 8.709], [7.91, 5.144, 8.159], [0.584, 8.225, 10.674], [3.472, 9.816, 8.19], [10.495, 9.358, 9.678], [1.887, 1.858, 20.193], [8.418, -0.057, 20.199], [1.44, 8.958, 25.82], [3.159, 1.947, 21.962], [0.465, 8.955, 21.878], [8.359, 7.174, 20.178], [5.743, 5.389, 21.941], [6.682, 5.46, 25.823], [3.102, 9.053, 22.148], [5.725, 9.466, 15.377], [1.754, 7.208, 24.004], [9.498, 8.963, 25.771], [9.494, 5.467, 25.778], [5.924, 0.311, 20.143], [0.893, 5.333, 18.582], [5.535, 0.21, 25.392], [4.285, 3.717, 23.81], [8.127, 5.463, 24.301], [5.885, 7.071, 20.132], [4.548, 7.134, 21.697], [4.285, 0.21, 23.805], [7.01, 3.712, 24.008], [7.135, 5.478, 20.395], [7.009, 0.211, 24.007], [0.995, 7.92, 16.384], [4.241, 5.47, 25.768], [8.414, 5.454, 22.163], [6.238, 3.536, 20.256], [5.539, 3.712, 25.395], [4.515, 0.219, 21.746], [7.009, 7.212, 24.01], [4.609, 3.7, 21.686], [1.758, 0.21, 24.003], [9.537, 0.211, 23.817], [9.496, 1.961, 25.772], [6.684, 8.962, 25.823], [1.755, 3.714, 23.998], [2.873, 8.959, 24.287], [4.242, 8.962, 25.76], [9.821, 0.158, 21.718], [7.631, 5.48, 16.308], [0.292, 0.21, 25.398], [9.536, 3.714, 23.818], [5.534, 7.211, 25.396], [10.323, 6.874, 14.401], [0.293, 3.71, 25.399], [6.16, 9.116, 18.277], [0.29, 7.208, 25.402], [8.442, 1.987, 22.112], [1.439, 5.456, 25.822], [8.372, 8.907, 22.162], [1.439, 1.963, 25.814], [3.889, 4.639, 19.816], [0.416, 1.864, 21.847], [7.242, 1.82, 20.554], [2.875, 5.461, 24.29], [8.125, 8.962, 24.299], [4.242, 1.962, 25.759], [10.121, 3.784, 21.83], [6.683, 1.961, 25.819], [9.099, 4.297, 20.076], [8.567, 9.969, 13.797], [8.127, 1.961, 24.298], [9.674, 7.216, 21.723], [2.874, 1.963, 24.285], [5.684, 1.92, 22.05], [8.742, 2.05, 19.083], [9.537, 7.208, 23.817], [0.496, 5.63, 21.939], [1.932, 5.61, 20.38], [7.009, 8.798, 20.276], [4.284, 7.21, 23.807], [4.541, 5.056, 14.887], [2.031, 9.072, 14.362], [0.572, 7.314, 20.11], [4.702, 0.462, 18.403], [3.933, 4.255, 16.886], [3.283, -0.062, 20.042], [1.773, 0.874, 15.055], [9.892, 3.866, 18.374], [0.608, 4.63, 13.513], [0.768, 2.675, 18.574], [6.232, 3.978, 15.763], [9.201, 3.184, 12.728], [0.266, 0.453, 17.261], [0.657, 0.172, 20.07], [8.905, 8.06, 13.498], [1.847, 8.952, 20.397], [5.699, 6.586, 16.152], [9.238, 8.845, 18.306], [7.242, 2.253, 16.115], [7.222, 1.649, 14.291], [5.793, 2.068, 17.678], [2.339, 6.834, 12.787], [6.514, 5.006, 18.294], [3.205, 5.443, 22.154], [8.731, 3.387, 16.92], [8.044, 7.548, 15.765], [3.579, -0.292, 17.063], [3.103, 7.351, 20.287], [7.112, 7.69, 12.815], [5.647, 8.939, 21.793], [0.036, 7.285, 18.045], [1.628, 7.16, 14.51], [4.891, 3.857, 18.316], [2.958, 6.262, 15.406], [9.238, 0.254, 18.228], [6.418, 8.337, 16.458], [1.444, 3.723, 20.785], [1.751, 9.876, 16.46], [1.673, 8.864, 18.54]]}, "run_times": ["melt and quench of 2 cells with the learned potential PET-MAD, 64 runs (183 atoms): 2,606 to 5,944 s each on 4 vCPUs (AMD EPYC, Intel Xeon).", "r²SCAN relaxation, 127 runs (183 atoms): 111 to 763 s each on 16 vCPUs (AMD EPYC, Intel Xeon).", "HSE06 single point, 4 runs (183 atoms): 611 to 882 s each on 16 vCPUs (AMD EPYC, Intel Xeon)."]}